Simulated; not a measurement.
{"formula": "C18H28N4O8", "space_group": "P-1", "property": "effective masses", "method": {"name": "r²SCAN+rVV10 without spin–orbit coupling or phonons, as the bare bands' conductivity masses, averaged over each edge's carriers at 300 K", "program": "The DFT code and BoltzTraP2 26.3.1"}, "notes": ["A carrier's mass is the harmonic mean over directions.", "The distance to the next band is the least at one k-point, among the states within 0.1 eV of the edge.", "A density-of-states mass gives the effective density of states at 300 K, and can lie under the conductivity mass where a band isn't parabolic.", "Coordinates of k are in the reciprocal axes of the conventional cell.", "The remaining notes are on the crystal's structure and ground state.", "The gap in r²SCAN+rVV10 is typically 20 to 30% too narrow, by our tests."], "caution": "Some of these results are doubtful; see the notes after them.", "values": {"electron_mass_mₑ": 5.0, "electron_masses_by_direction_mₑ": {"at 13° from c": 3.2, "at 23° from [1−10]": 5.2, "at 18° from [110]": 10}, "electron_density_of_states_mass_mₑ": 6.3, "effective_density_of_conduction_states_at_300_K_per_cm3": 4e+20, "conduction_bottom_at": "near k = (0.18, 0.29, 0.17)", "distance_to_the_next_conduction_band_eV": 0.01, "hole_mass_mₑ": 11, "hole_masses_by_direction_mₑ": {"at 17° from b": 6.8, "at 20° from the normal to the bc plane": 12, "at 16° from [1−11]": 24}, "hole_density_of_states_mass_mₑ": 6.8, "effective_density_of_valence_states_at_300_K_per_cm3": 4.4e+20, "valence_top_at": "zone-boundary point k = (0.5, 0.5, 0.5)", "distance_to_the_next_valence_band_eV": 0.0}, "structure": {"cell": {"a": 5.329, "b": 7.882, "c": 12.554, "alpha": 76.95, "beta": 81.79, "gamma": 85.89}, "sites": [["C", "2i", 0.1525, 0.3231, 0.4085], ["C", "2i", 0.2048, 0.4053, 0.9039], ["C", "2i", 0.2417, 0.9022, 0.882], ["C", "2i", 0.2735, 0.7685, 0.2676], ["C", "2i", 0.3147, 0.8972, 0.7621], ["C", "2i", 0.3702, 0.198, 0.3839], ["C", "2i", 0.3869, 0.3476, 0.8176], ["C", "2i", 0.4208, 0.6863, 0.3452], ["C", "2i", 0.4307, 0.1955, 0.262], ["H", "1a", 0, 0, 0], ["H", "1g", 0, 0.5, 0.5], ["H", "2i", 0.0279, 0.4526, 0.8712], ["H", "2i", 0.0945, 0.8398, 0.2737], ["H", "2i", 0.1684, 0.2977, 0.9751], ["H", "2i", 0.1641, 0.8307, 0.7384], ["H", "2i", 0.2257, 0.4642, 0.6746], ["H", "2i", 0.2816, 0.5111, 0.9312], ["H", "2i", 0.2811, 0.1341, 0.235], ["H", "2i", 0.31, 0.0308, 0.7129], ["H", "2i", 0.3228, 0.0678, 0.4332], ["H", "2i", 0.3408, 0.7919, 0.0894], ["H", "2i", 0.3964, 0.6705, 0.4332], ["H", "2i", 0.4332, 0.3291, 0.2133], ["H", "2i", 0.4634, 0.7666, 0.5852], ["O", "2i", 0.0044, 0.6285, 0.6576], ["O", "2i", 0.0533, 0.0074, 0.9023], ["O", "2i", 0.1448, 0.3745, 0.4994], ["O", "2i", 0.3557, 0.8062, 0.9539], ["N", "2i", 0.3699, 0.3844, 0.7096], ["N", "2i", 0.3976, 0.7469, 0.1674]], "relaxed_in": "r²SCAN+rVV10", "starting_structure": "a measured one from the Crystallography Open Database"}, "ground_state": {"method": "r²SCAN+rVV10", "program": "dft", "energy_above_hull_meV_per_atom": 124, "magnetic_order": "none"}, "notes_on_the_results": {"notes": ["The remaining notes are on the crystal's structure and ground state.", "Its volume ends 8% smaller than in the measured structure from which it began. The calculation leaves out thermal and zero-point expansion."], "on_the_method": {"known_error": "We have no test on bands as narrow as its electrons' and holes', whose masses depend strongly on the functional, and whose real carriers often hop as small polarons."}}, "run_times": {"this_property": ["r²SCAN+rVV10 single point with band energies, 6 runs (58 atoms, 24 k-points): from 9 s (bands at 1 k-point) to 95 s (bands at 136 k-points) on 16 vCPUs, summing to 3.9 min.", "BoltzTraP2, band interpolation and Boltzmann transport (58 atoms, 10 bands, 451 irreducible k-points): 5 s on 4 vCPUs (AMD EPYC).", "Together these used 63 vCPU-minutes."]}}